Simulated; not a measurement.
{"formula": "CsSrPuBr6", "space_group": "P-31c", "property": "magnetic ground state among collinear orders", "method": {"name": "r²SCAN+U (U = 1 eV on Pu)", "program": "dft", "known_error": "Our tests don't give its error for the magnetic order of a compound of Np or Pu, and it can choose the wrong order, or give one to a crystal that really has none."}, "notes": ["The moments are spins alone, and a site's is that within a sphere whose radius is about 0.4 of its atom's shortest bond.", "The values with spin–orbit coupling rest on a further run, with no atom moved and the spins started along c. All the others leave it out. A small change in an actinide's spin doesn't show that the coupling matters little.", "The moments on plutonium are the spins alone, without the orbital moment, which opposes the spin and is usually as large or larger. The real moments on plutonium, and their order, may be quite different, or they may vanish. With five 5f electrons plutonium's real moment is about 1 μB at most, and with six it is zero, so a larger spin here doesn't mean a larger real moment.", "This is the lowest state found from nine collinear starts.", "With spin–orbit coupling a gap in r²SCAN+U is usually too narrow, so it needn't be nearer the real one than the gap without."], "caution": "Some of these results are doubtful; see the notes after them.", "values": {"magnetic_order": "ferromagnetic", "kind_of_order_is_decided_in_this_method": false, "net_moment_μB_per_formula_unit": 5.0, "magnetisation_T": 0.14, "site_moments_μB": {"Pu": 4.81}, "with_spin_orbit": {"sizes_of_spin_moments_μB": {"Pu": 4.65}, "net_spin_moment_μB_per_formula_unit": 4.86}, "without_it_on_the_same_k_points": {"sizes_of_spin_moments_μB": {"Pu": 4.81}, "net_spin_moment_μB_per_formula_unit": 5.0}}, "structure": {"cell": {"a": 7.802, "c": 15.461}, "sites": [["Cs", "2b", 0, 0, 0], ["Sr", "2c", "1/3", "2/3", 0.25], ["Pu", "2d", "2/3", "1/3", 0.25], ["Br", "12i", 0.0152, 0.3821, 0.6418]], "relaxed_in": "r²SCAN+U (U = 1 eV on Pu)", "starting_structure": "a calculated one from the Alexandria database"}, "ground_state": {"method": "r²SCAN+U", "program": "dft", "energy_above_hull_meV_per_atom": 28}, "notes_on_the_results": {"notes": ["The magnetic order is undecided, since the lowest states are too close to rank with confidence. One of them has opposed spins and no net moment, and the values are for another. The spins lie 7.8 Å or more apart and hardly couple, so they would be paramagnetic at all but the lowest temperatures.", "An order of the f orbitals strains the crystal by up to 0.2% and shifts atoms by up to 0.04 Å, which is averaged out in the structure that is given.", "The electrons with a U may settle in several states, and this is the lowest that a search found in this cell. The orbitals with a U have less symmetry than the starting structure, and the atoms were free to follow. A run that starts from free atoms' orbitals, with high parallel spins, ends instead in a metal. That lies 57 meV per atom above the lowest state that a search of the orbitals finds, with both on a starting guess that a learned potential had relaxed and DFT hadn't."]}}